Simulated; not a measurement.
{"formula": "Ag2HgSnTe2Se2", "space_group": "Fmm2", "property": "relaxed structure and formation energy", "method": {"name": "r²SCAN+rVV10", "program": "dft", "known_error": "On compounds with a large volume per atom in our tests, it missed measured formation enthalpies by 0.06 eV per atom and volumes by 1.7% on average. Its competing phases and elements may have used any of our builds. Put on one zero, their energies agreed within 0.13 meV per atom in nine of ten, but about one magnetic run in fifty ended in another state."}, "notes": ["A learned potential took the relaxation's first steps, and DFT finished it. No distortion of lower symmetry was looked for, except any that an order of spins or orbitals brings, so the crystal may be unstable against one.", "The values with spin–orbit coupling rest on a further run, with no atom moved. All the others leave it out.", "The hull is built from a list of measured and predicted phases of these elements, in the same method. Most of those were relaxed by a learned potential and then loosely by DFT, which in a few left the potential's cell as it was.", "In our tests the cohesive energies of 22 transition metals missed by 0.4 eV per atom on average, and a compound carries its elements' errors in proportion.", "Our list of phases has no other structure of this formula, so none was compared.", "r²SCAN+rVV10 puts Cu's and Ag's filled d levels too high, so such a compound's gap is typically 0.6 to 1.1 eV too narrow, and can close."], "caution": "Some of these results are doubtful; see the notes after them.", "structure": {"cell": {"a": 8.687, "b": 8.952, "c": 12.519}, "sites": [["Ag", "8b", 0.25, 0.25, 0], ["Hg", "4a", 0, 0, 0.2336], ["Sn", "4a", 0, 0, 0.7296], ["Te", "8c", 0, 0.2447, 0.8641], ["Se", "8d", 0.2409, 0, 0.6086]], "relaxed_in": "r²SCAN+rVV10", "before_relaxation": {"source": "a calculated one from the Open Quantum Materials Database", "space_group": "Fmm2", "cell": {"a": 8.896, "b": 9.046, "c": 12.679}, "sites": [["Ag", "8b", 0.25, 0.25, 0], ["Hg", "4a", 0, 0, 0.2368], ["Sn", "4a", 0, 0, 0.7312], ["Te", "8c", 0, 0.244, 0.8679], ["Se", "8d", 0.2404, 0, 0.611]]}}, "values": {"formation_energy_eV_per_atom": -0.19, "energy_above_hull_meV_per_atom": 47, "cohesive_energy_eV_per_atom": 2.81, "band_gap_eV": 0.0, "states_at_fermi_level_per_eV_per_atom": 0.015, "unenhanced_sommerfeld_coefficient_mJ_per_K2_per_mol_of_atoms": 0.04, "density_g_per_cm3": 6.47, "volume_Å3_per_atom": 30.43, "magnetic_order": "none", "formation_energy_with_spin_orbit_eV_per_atom": -0.19, "band_gap_with_spin_orbit_eV": 0.0, "states_at_fermi_level_with_spin_orbit_per_eV_per_atom": 0.015, "dimensions_of_bonding": 3, "is_polar": true, "nearest_neighbours_Å": {"Sn–Se": 2.58, "Ag–Se": 2.62, "Hg–Se": 2.74, "Ag–Te": 2.76}, "neighbours": {"Ag": "2 Se at 2.62 Å and 2 Te at 2.76 Å [AgSe₂Te₂ tetrahedron, angles 104 to 117°]", "Hg": "2 Se at 2.74 Å and 2 Te at 2.81 Å [HgSe₂Te₂ tetrahedron]", "Sn": "2 Se at 2.58 Å and 2 Te at 2.76 Å [SnSe₂Te₂ tetrahedron, angles 105 to 111°]", "Te": "2 Ag at 2.76 Å, 1 Sn at 2.76 Å and 1 Hg at 2.81 Å", "Se": "1 Sn at 2.58 Å, 2 Ag at 2.62 Å and 1 Hg at 2.74 Å"}, "lowest_mixture_of_other_formulas": [{"formula": "Ag2Te", "space_group": "P2_1/c", "share_of_atoms": 0.375, "formation_energy_eV_per_atom": -0.081, "structure_is_from": "the Materials Project"}, {"formula": "SnSe2", "space_group": "P-3m1", "share_of_atoms": 0.375, "formation_energy_eV_per_atom": -0.443, "structure_is_from": "the Materials Project"}, {"formula": "HgTe", "space_group": "F-43m", "share_of_atoms": 0.25, "formation_energy_eV_per_atom": -0.161, "structure_is_from": "the Materials Project"}], "energy_above_that_mixture_meV_per_atom": 47}, "notes_on_the_results": {"notes": ["The states at the Fermi level are averaged over about 0.1 eV. The mesh of k-points doesn't resolve so few, so they and the Sommerfeld coefficient are only rough.", "Through its 2 Te and 2 Se, Ag shares corners with 4 Ag (Ag–Te/Se–Ag 104 to 117°), 4 Hg and 4 Sn. Through its 2 Te and 2 Se, Hg shares corners with 8 Ag and 4 Sn. Through its 2 Te and 2 Se, Sn shares corners with 8 Ag and 4 Hg.", "The formation energy is relative to fcc Ag, solid Hg, grey Sn, trigonal Te and trigonal Se.", "No lower state came from starting with parallel spins.", "Any gap is under 0.05 eV, as the valence and conduction bands touch or nearly do.", "With spin–orbit coupling it has no gap, as the valence and conduction bands overlap by at least 0.03 eV. Without it there is none, as they touch."]}, "run_times": {"relaxation_and_ground_state": ["The learned potential PET-MAD, first guess at the structure, which DFT may not use (8 atoms): 11 s on 4 vCPUs (AMD EPYC).", "r²SCAN+rVV10 single point, 4 runs (8 atoms): from 18 s (45 k-points, spin-polarised) to 35 s (128 k-points, spin-polarised, light settings) on 4 vCPUs (AMD EPYC), summing to 1.8 min.", "r²SCAN+rVV10 single point (8 atoms, 400 k-points): 16 s on 16 vCPUs (AMD EPYC).", "r²SCAN+rVV10 relaxation (8 atoms, 144 k-points, 8 steps): 17 s on 16 vCPUs (AMD EPYC).", "r²SCAN+rVV10 single point with band energies, 2 runs (8 atoms, 200 k-points): 22 s (bands at 161 k-points) and 33 s (bands at 504 k-points) on 16 vCPUs (AMD EPYC).", "r²SCAN+rVV10 single point with band energies, 2 runs (8 atoms, 200 k-points): 27 s (bands at 14 k-points) and 44 s (bands at 16 k-points) on 4 vCPUs (AMD EPYC).", "r²SCAN+rVV10 single point with density of states (8 atoms, 75 k-points, 600-point k-mesh for the density of states): 18 s on 16 vCPUs (AMD EPYC).", "r²SCAN+rVV10+SOC single point with density of states (8 atoms, 75 k-points, 600-point k-mesh for the density of states): 3.0 min on 16 vCPUs (AMD EPYC).", "r²SCAN+rVV10+SOC single point with band energies (8 atoms, 75 k-points, bands at 10 k-points): 20 s on 16 vCPUs (AMD EPYC).", "Together these used 93 vCPU-minutes."]}}